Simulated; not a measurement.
{"formula": "Y2Sc6Zr", "space_group": "P6/mmm", "property": "relaxed structure and formation energy", "method": {"name": "r²SCAN", "program": "dft", "known_error": "On alloys and other crystals with few anions or none in our tests, it missed measured formation enthalpies by 0.05 eV per atom and volumes by 1.5% on average. Its competing phases and elements may have used any of our builds. Put on one zero, their energies agreed within 0.13 meV per atom in nine of ten, but about one magnetic run in fifty ended in another state."}, "notes": ["A learned potential took the relaxation's first steps, and DFT finished it. No distortion of lower symmetry was looked for, except any that an order of spins or orbitals brings, so the crystal may be unstable against one.", "The hull is built from a list of measured and predicted phases of these elements, in the same method. Most of those were relaxed by a learned potential and then loosely by DFT, which in a few left the potential's cell as it was.", "In our tests the cohesive energies of 22 transition metals missed by 0.4 eV per atom on average, and a compound carries its elements' errors in proportion.", "The states at the Fermi level are averaged over about 0.1 eV.", "The formation energy is relative to hcp Y (ferromagnetic in r²SCAN, unlike the real metal; the moments lower that metal by about 40 meV per Y atom), hcp Sc (ferromagnetic in r²SCAN, unlike the real metal; the moments lower that metal by about 40 meV per Sc atom) and ω-Zr (lower in r²SCAN than its usual form).", "Our list of phases has no other structure of this formula, so none was compared."], "caution": "Some of these results are doubtful; see the notes after them.", "structure": {"cell": {"a": 9.14, "c": 3.25}, "sites": [["Y", "2c", "1/3", "2/3", 0], ["Sc", "6k", 0.3241, 0, 0.5], ["Zr", "1a", 0, 0, 0]], "relaxed_in": "r²SCAN", "before_relaxation": {"source": "a calculated one from the Alexandria database", "space_group": "P6/mmm", "cell": {"a": 9.051, "c": 3.256}, "sites": [["Y", "2c", "1/3", "2/3", 0], ["Sc", "6k", 0.3249, 0, 0.5], ["Zr", "1a", 0, 0, 0]]}}, "values": {"formation_energy_eV_per_atom": 0.089, "energy_above_hull_meV_per_atom": 91, "cohesive_energy_eV_per_atom": 4.14, "band_gap_eV": 0.0, "states_at_fermi_level_per_eV_per_atom": 1.28, "unenhanced_sommerfeld_coefficient_mJ_per_K2_per_mol_of_atoms": 3.02, "density_g_per_cm3": 3.81, "volume_Å3_per_atom": 26.12, "magnetic_order": "antiferromagnetic", "kind_of_order_is_decided_in_this_method": false, "net_moment_μB_per_formula_unit": 0.0, "dimensions_of_bonding": 3, "is_polar": false, "nearest_neighbours_Å": {"Sc–Sc": 2.96, "Y–Y": 3.25, "Zr–Zr": 3.25}, "neighbours": {"Y": "2 Y at 3.25 Å and 12 Sc at 3.49 Å", "Sc": "5 Sc (2 at 2.96, 1 at 3.22 and 2 at 3.25 Å), 2 Zr at 3.38 Å and 4 Y at 3.49 Å", "Zr": "2 Zr at 3.25 Å and 12 Sc at 3.38 Å"}, "lowest_mixture_of_other_formulas": [{"formula": "Sc", "share_of_atoms": 0.653}, {"formula": "Y", "share_of_atoms": 0.222}, {"formula": "ScZr8", "space_group": "P6/mmm", "share_of_atoms": 0.125, "formation_energy_eV_per_atom": -0.02, "structure_is_by_analogy": true}], "energy_above_that_mixture_meV_per_atom": 91}, "notes_on_the_results": {"notes": ["The magnetic order is undecided, since the lowest states are too close to rank with confidence. DFT often gives a metal weak moments that the real one lacks, so this one's may not be real.", "In its magnetic order, a distortion strains the crystal by up to 0.7%, which is averaged out in the structure that is given."]}, "run_times": {"relaxation_and_ground_state": ["The learned potential PET-MAD, first guess at the structure, which DFT may not use (9 atoms): 11 s on 4 vCPUs (AMD EPYC).", "r²SCAN single point, 12 runs: from 9 s (9 atoms, 176 k-points, light settings) to 2.0 min (9 atoms, 176 k-points, spin-polarised, light settings) on 4 vCPUs (Intel Xeon), summing to 12 min.", "r²SCAN single point, 6 runs (spin-polarised): from 15 s (18 atoms, 88 k-points, light settings) to 2.6 min (18 atoms, 270 k-points) on 16 vCPUs, summing to 4.4 min.", "r²SCAN relaxation, 2 runs (spin-polarised): 18 s (9 atoms, 176 k-points, 5 steps) and 90 s (18 atoms, 96 k-points, 4 steps) on 16 vCPUs (Intel Xeon).", "r²SCAN single point with band energies (18 atoms, 270 k-points, bands at 120 k-points, spin-polarised): 2.6 min on 16 vCPUs (Intel Xeon).", "Together these used 3.2 vCPU-hours."]}}